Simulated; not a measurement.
{"molecule": "Ta(NtBu)H3", "what": "How (tert-butylimido)trihydridotantalum ionises, takes up an electron and breaks into ions, in the gas", "formula": "C4H12NTa", "ligands": {"NtBu": "tert-butylimido"}, "about": "Each species is calculated as one molecule in vacuum, in its lowest form found. Molecules are chosen to fill series, and some have never been made.", "series": ["The ions of M(NtBu)H3, in the gas", "The ions of TaH3X (X doubly bound), in the gas", "The ions of Ta(NtBu)X3, in the gas", "The ions of Ta(NtBu)Hₙ, in the gas", "Ions by the loss of NtBu from M(NtBu)H3, in the gas", "Ions by the loss of X from TaH3X (X doubly bound), in the gas", "Ions by the loss of NtBu from Ta(NtBu)X3, in the gas", "Ions by the loss of NtBu from Ta(NtBu)Hₙ, in the gas", "Ions by the loss of H from M(NtBu)H3, in the gas", "Ions by the loss of H from TaH3X (X doubly bound), in the gas", "Ions by the loss of X from Ta(NtBu)X3, in the gas", "Ions by the loss of H from Ta(NtBu)Hₙ, in the gas"], "method": {"program": "PySCF 2.15.1, with density fitting. Our own code converges most of its orbitals, by direct minimisation, moves the atoms, and does some of its sums in a faster order.", "structures": "Relaxed in ωB97X-D3(BJ) and def2-TZVP (def2-SVP on C and H past 12 atoms), with core potentials beyond Kr, and with diffuse s and p functions for an anion. Differences of its forces gave the harmonic vibrations. Hirshfeld's charges and spins rest on spherical, spin-restricted Hartree–Fock atoms in their ground configurations, with fractional fillings.", "search": "A neutral's shapes, conformers and spins were searched with the learned potential OrbMol-v2, and then with DFT. Each ion was relaxed in its likely spins, first in def2-SVP, from the neutral's structure, from forms that the potential proposed and, with up to 8 atoms, from stretched and bent ones. It's the lowest form that any start reached, even if its bonds changed. Other isomers weren't searched for, and may lie lower.", "energies": "Differences of single points on those structures, with all electrons and scalar relativity (X2C), in x2c-TZVPPall with diffuse s, p and d functions (on H, x2c-TZVPall with a diffuse s). Each electronic state is the lowest found in ωB97X-D3(BJ), and the other methods start from it. Open shells are unrestricted, and so is a singlet where that was found to lower it. The main method is ωB97M-V, whose VV10 term is added after convergence, and B2GP-PLYP is a double hybrid. Each species has the spin that is lowest in ωB97M-V, unless all three other functionals put another lower. PBE0, and r²SCAN more so, tend to spread a hole or an extra electron too widely, which makes such ions too stable. An anion counts only if it holds its electron, in ωB97M-V and at its own structure, since the energy of one that doesn't depends on the basis.", "CCSD(T)": "On BHandHLYP's determinant of the same state, in x2c-QZVPPall with diffuse s to f functions (on H, x2c-TZVPPall with diffuse s and p). The empty orbitals are cut to the natural ones with fillings over about 10⁻⁴, and MP2 adds the rest. The valence is correlated, with the outer core of groups 1 to 12 and the filled d shell of groups 13 and 14. It isn't extrapolated to a complete basis.", "shared_terms": "Every method's value includes the same spin–orbit shift, from two-component X2C with Boettger's screening, in a split-valence basis, with 30% exact and 70% non-collinear Slater exchange, whose spin part is scaled where a transition metal's spin would otherwise change. In tests that scaling itself lowered a state by up to 0.14 eV (2% of an ionisation energy), and which states had it isn't recorded. The shift can also miss much of a degenerate level's lowering, which matters most in small radicals of heavy metals. Adiabatic values and thresholds are for 0 K, with the same unscaled zero-point energies. Vertical ones have none. An affinity is positive where the anion lies below the neutral.", "neutrals_whose_search_was_refined_in_PBE0-D3(BJ)_in_dft": ["Ta(NtBu)H3", "TaH3", "Ta(NtBu)H2"]}, "checks_against_measurements": ["On 24 measured vertical ionisation energies of transition metals' compounds (d⁰ and d¹⁰ halides and oxides, metallocenes and two carbonyls), ωB97M-V is off by a mean of 0.22 eV (2.3%), which passes the limit of 5% that was set beforehand, as do its trends. It had no case like this one, so this counts as unchecked.", "On 23 measured adiabatic ionisation energies of transition metals' compounds (small oxides, carbonyls, Cp compounds and three monofluorides), ωB97M-V is off by a mean of 0.22 eV (2.9%), which passes the limit of 5% that was set beforehand, as do its trends. It had no case like this one, so this counts as unchecked.", "On 36 measured adiabatic electron affinities of transition metals' compounds (mostly oxides and carbonyls, with only two halides), ωB97M-V is off by a mean of 0.20 eV (9.8%), which passes the limit of 12% that was set beforehand, as do its trends. It had no case like this one, so this counts as unchecked.", "On 14 measured vertical detachment energies (two thirds of them of metal halides' closed-shell anions), ωB97M-V is off by a mean of 0.13 eV (2.7%), but that is too few to judge. It gave no value for 1 more. Its mean signed error is -2.0%, and its largest is 0.22 eV. Its differences between related molecules are 17% off, and 5 of the 5 that are clearly not zero have the right sign. The other methods' mean errors are PBE0-D3(BJ) 11.1% on 14, r²SCAN-D4 15.0% on 14, B2GP-PLYP-D3(BJ) 5.4% on 14, CCSD(T) 1.2% on 14.", "On 16 measured thresholds of dissociative ionisation (of halomethanes, three hydrides and three carbonyls), ωB97M-V is off by a mean of 0.25 eV (2.1%), which passes the limit of 3% that was set beforehand, as do its trends. It had no case like this one, so this counts as unchecked.", "Vertical affinities and the other thresholds have no check of their own."], "check_of_the_search": "120 of these molecules, of up to 25 atoms, were drawn at random and calculated again from other starts, with twice the search. Of 63 main-group ones, 59 kept their ionisation energies and adiabatic affinity within 0.05 eV (about 0.5% of an ionisation energy), and in 1 a value changed by over 0.2 eV or only one search found the ion. Of 57 with a transition metal, 54 kept their ionisation energies and adiabatic affinity within 0.05 eV (about 0.5% of an ionisation energy), and in none a value changed by over 0.2 eV or only one search found the ion.", "check_in_a_second_code": "Psi4 1.11 repeated ωB97M-V's single points for 56 small molecules drawn at random, from its own first guess and with no search for the electronic state. Of 99 adiabatic ionisation energies and affinities, 88 agree within 0.02 eV (about 0.2% of an ionisation energy, or 1% of an affinity), and 9 differ by over 0.1 eV. In 8 of those Psi4's total energies are the higher, as they would be if it stopped in a higher state. The median difference is 0.3 meV. ", "doubts": ["Some of these results are doubtful; see the notes after them."], "ionisation": {"vertical_ionisation_energy": {"eV": {"ωB97M-V": 9.54, "PBE0-D3(BJ)": 9.37, "r²SCAN-D4": 9.28, "B2GP-PLYP-D3(BJ)": 9.82, "CCSD(T)": 9.83}, "agreement": "They agree on its sign, and span 0.55 eV (6% of ωB97M-V's).", "of_which_eV": {"spin–orbit": -0.04}}, "adiabatic_ionisation_energy": {"the_ion_is": "rearranged", "eV": {"ωB97M-V": 8.01, "PBE0-D3(BJ)": 7.98, "r²SCAN-D4": 8.05, "B2GP-PLYP-D3(BJ)": 8.26, "CCSD(T)": 8.28}, "agreement": "They agree on its sign, and span 0.30 eV (4% of ωB97M-V's).", "of_which_eV": {"zero-point": 0.12, "spin–orbit": -0.03}}, "the_ion's_relaxation_from_the_neutral's_structure_in_ωB97M-V_eV": -1.66, "the_orbital_that_is_emptied_in_ωB97M-V": {"percent_on": {"N 2p": 52, "Ta 5d": 23, "C 2p": 15, "H 1s": 6}, "rms_radius_Å": 1.7, "without_that_electron_it_is_a": "doublet"}, "notes": ["Ta(NtBu)H3⁺ has 1 new N–H contact at a bonding distance (1.03 Å).", "A spectrum is unlikely to show the adiabatic value, since that form is so unlike the neutral, and a barrier may lie between them.", "In the search's def2-SVP, the lowest form with the neutral's bonds is a doublet 1.4 eV higher, which may not be a minimum."]}, "attachment": {"vertical_electron_affinity": {"eV": {"ωB97M-V": 0.51, "PBE0-D3(BJ)": 0.48, "r²SCAN-D4": 0.51, "B2GP-PLYP-D3(BJ)": 0.33, "CCSD(T)": 0.44}, "agreement": "They agree on its sign, and span 0.18 eV (35% of ωB97M-V's).", "of_which_eV": {"spin–orbit": 0.05}}, "adiabatic_electron_affinity": {"eV": {"ωB97M-V": 0.82, "PBE0-D3(BJ)": 0.73, "r²SCAN-D4": 0.73, "B2GP-PLYP-D3(BJ)": 0.6, "CCSD(T)": 0.76}, "agreement": "They agree on its sign, and span 0.22 eV (27% of ωB97M-V's).", "of_which_eV": {"zero-point": 0.14, "spin–orbit": 0.01}}, "anion's_vertical_detachment_energy": {"eV": {"ωB97M-V": 1.16, "PBE0-D3(BJ)": 1.09, "r²SCAN-D4": 1.09, "B2GP-PLYP-D3(BJ)": 0.93, "CCSD(T)": 1.03}, "agreement": "They agree on its sign, and span 0.23 eV (20% of ωB97M-V's).", "of_which_eV": {"spin–orbit": 0.02}}, "the_ion's_relaxation_from_the_neutral's_structure_in_ωB97M-V_eV": -0.21, "the_extra_electron's_orbital_in_the_relaxed_anion_in_ωB97M-V": {"percent_on": {"Ta 5d": 85, "H 1s": 6, "beyond the free atoms' filled and partly filled shells": 4}, "rms_radius_Å": 1.6, "without_that_electron_it_is_a": "singlet"}}, "breaking": {"a_threshold_is": "The least energy that an electron has to bring, for two parts at rest in their lowest forms. An ion can appear later than that, since no barrier or rate of breaking is calculated, and attachment happens only at the molecule's resonances, which aren't calculated either. A negative threshold means that the step gives out energy. To break a bond into neutrals or an ion pair, an electron usually has to excite the molecule first, which can take several eV more than the energy given. Only the breaks that are listed were calculated, and another, such as one within a ligand or the loss of H2 or HX, may need less.", "breaks": [{"parts": [{"species": "TaH3", "name": "tantalum trihydride", "spins": {"TaH3": "triplet", "TaH3⁺": "doublet", "TaH3⁻": "quartet"}, "in_ωB97M-V_eV": {"adiabatic ionisation energy": 7.74, "adiabatic electron affinity": 0.85}}, {"species": "NtBu", "name": "tert-butylnitrene", "spins": {"NtBu": "triplet", "NtBu⁺": "doublet", "NtBu⁻": "doublet"}, "in_ωB97M-V_eV": {"adiabatic ionisation energy, to NtBu⁺ (rearranged)": 6.0, "adiabatic electron affinity": 0.28}, "notes": ["NtBu⁺ has 1 stretched or broken C–C bond (2.60 Å) and 1 new C–N contact at a bonding distance (1.42 Å)."]}], "thresholds": [{"bond dissociation energy at 0 K": "Ta(NtBu)H3 → TaH3 + NtBu", "eV": {"ωB97M-V": 6.51, "PBE0-D3(BJ)": 6.47, "r²SCAN-D4": 6.49, "B2GP-PLYP-D3(BJ)": 6.99, "CCSD(T)": 6.83}, "agreement": "They agree on its sign, and span 0.52 eV (8% of ωB97M-V's).", "of_which_eV": {"zero-point": -0.21, "spin–orbit": -0.07}}, {"dissociative ionisation": "e⁻ + Ta(NtBu)H3 → TaH3⁺ + NtBu + 2 e⁻", "eV": {"ωB97M-V": 14.25, "PBE0-D3(BJ)": 14.27, "r²SCAN-D4": 14.31, "B2GP-PLYP-D3(BJ)": 14.7, "CCSD(T)": 14.58}, "agreement": "They agree on its sign, and span 0.45 eV (3% of ωB97M-V's).", "of_which_eV": {"zero-point": -0.14, "spin–orbit": -0.03}, "dissociation_energy_of_Ta(NtBu)H3⁺_into_these_in_ωB97M-V_eV": 6.23}, {"dissociative ionisation": "e⁻ + Ta(NtBu)H3 → TaH3 + NtBu⁺ (rearranged) + 2 e⁻", "eV": {"ωB97M-V": 12.51, "PBE0-D3(BJ)": 12.39, "r²SCAN-D4": 12.39, "B2GP-PLYP-D3(BJ)": 13.0, "CCSD(T)": 12.97}, "agreement": "They agree on its sign, and span 0.61 eV (5% of ωB97M-V's).", "of_which_eV": {"zero-point": -0.21, "spin–orbit": -0.07}, "dissociation_energy_of_Ta(NtBu)H3⁺_into_these_in_ωB97M-V_eV": 4.5}, {"dissociative attachment": "e⁻ + Ta(NtBu)H3 → TaH3⁻ + NtBu", "eV": {"ωB97M-V": 5.66, "PBE0-D3(BJ)": 5.54, "r²SCAN-D4": 5.52, "B2GP-PLYP-D3(BJ)": 6.23, "CCSD(T)": 5.96}, "agreement": "They agree on its sign, and span 0.71 eV (13% of ωB97M-V's).", "of_which_eV": {"zero-point": -0.27, "spin–orbit": 0.04}, "dissociation_energy_of_Ta(NtBu)H3⁻_into_these_in_ωB97M-V_eV": 6.48}, {"dissociative attachment": "e⁻ + Ta(NtBu)H3 → TaH3 + NtBu⁻", "eV": {"ωB97M-V": 6.23, "PBE0-D3(BJ)": 6.27, "r²SCAN-D4": 6.2, "B2GP-PLYP-D3(BJ)": 6.75, "CCSD(T)": 6.5}, "agreement": "They agree on its sign, and span 0.55 eV (9% of ωB97M-V's).", "of_which_eV": {"zero-point": -0.29, "spin–orbit": -0.07}, "dissociation_energy_of_Ta(NtBu)H3⁻_into_these_in_ωB97M-V_eV": 7.05}, {"ion pair": "e⁻ + Ta(NtBu)H3 → TaH3⁻ + NtBu⁺ (rearranged) + e⁻", "eV": {"ωB97M-V": 11.66, "PBE0-D3(BJ)": 11.46, "r²SCAN-D4": 11.42, "B2GP-PLYP-D3(BJ)": 12.24, "CCSD(T)": 12.11}, "agreement": "They agree on its sign, and span 0.82 eV (7% of ωB97M-V's).", "of_which_eV": {"zero-point": -0.27, "spin–orbit": 0.04}}]}, {"parts": [{"species": "Ta(NtBu)H2", "name": "(tert-butylimido)dihydridotantalum", "spins": {"Ta(NtBu)H2": "doublet", "Ta(NtBu)H2⁺": "singlet", "Ta(NtBu)H2⁻": "triplet"}, "in_ωB97M-V_eV": {"adiabatic ionisation energy": 6.99, "adiabatic electron affinity": 0.88}}, {"species": "H", "name": "hydrogen atom", "spins": {"H": "doublet", "H⁺": "singlet", "H⁻": "singlet"}, "in_ωB97M-V_eV": {"adiabatic ionisation energy": 13.45, "adiabatic electron affinity": 0.76}}], "thresholds": [{"bond dissociation energy at 0 K": "Ta(NtBu)H3 → Ta(NtBu)H2 + H", "eV": {"ωB97M-V": 3.41, "PBE0-D3(BJ)": 3.29, "r²SCAN-D4": 3.33, "B2GP-PLYP-D3(BJ)": 3.38, "CCSD(T)": 3.43}, "agreement": "They agree on its sign, and span 0.14 eV (4% of ωB97M-V's).", "of_which_eV": {"zero-point": -0.21, "spin–orbit": -0.02}}, {"dissociative ionisation": "e⁻ + Ta(NtBu)H3 → Ta(NtBu)H2⁺ + H + 2 e⁻", "eV": {"ωB97M-V": 10.41, "PBE0-D3(BJ)": 10.22, "r²SCAN-D4": 10.31, "B2GP-PLYP-D3(BJ)": 10.19, "CCSD(T)": 10.34}, "agreement": "They agree on its sign, and span 0.22 eV (2% of ωB97M-V's).", "of_which_eV": {"zero-point": -0.16, "spin–orbit": 0.01}, "dissociation_energy_of_Ta(NtBu)H3⁺_into_these_in_ωB97M-V_eV": 2.39}, {"dissociative ionisation": "e⁻ + Ta(NtBu)H3 → Ta(NtBu)H2 + H⁺ + 2 e⁻", "eV": {"ωB97M-V": 16.87, "PBE0-D3(BJ)": 16.93, "r²SCAN-D4": 16.93, "B2GP-PLYP-D3(BJ)": 16.96, "CCSD(T)": 17.03}, "agreement": "They agree on its sign, and span 0.16 eV (1% of ωB97M-V's).", "of_which_eV": {"zero-point": -0.21, "spin–orbit": -0.02}, "dissociation_energy_of_Ta(NtBu)H3⁺_into_these_in_ωB97M-V_eV": 8.85}, {"dissociative attachment": "e⁻ + Ta(NtBu)H3 → Ta(NtBu)H2⁻ + H", "eV": {"ωB97M-V": 2.53, "PBE0-D3(BJ)": 2.45, "r²SCAN-D4": 2.49, "B2GP-PLYP-D3(BJ)": 2.7, "CCSD(T)": 2.59}, "agreement": "They agree on its sign, and span 0.25 eV (10% of ωB97M-V's).", "of_which_eV": {"zero-point": -0.33, "spin–orbit": -0.01}, "dissociation_energy_of_Ta(NtBu)H3⁻_into_these_in_ωB97M-V_eV": 3.35}, {"dissociative attachment": "e⁻ + Ta(NtBu)H3 → Ta(NtBu)H2 + H⁻", "eV": {"ωB97M-V": 2.65, "PBE0-D3(BJ)": 2.71, "r²SCAN-D4": 2.65, "B2GP-PLYP-D3(BJ)": 2.88, "CCSD(T)": 2.71}, "agreement": "They agree on its sign, and span 0.23 eV (9% of ωB97M-V's).", "of_which_eV": {"zero-point": -0.21, "spin–orbit": -0.02}, "dissociation_energy_of_Ta(NtBu)H3⁻_into_these_in_ωB97M-V_eV": 3.47}, {"ion pair": "e⁻ + Ta(NtBu)H3 → Ta(NtBu)H2⁺ + H⁻ + e⁻", "eV": {"ωB97M-V": 9.64, "PBE0-D3(BJ)": 9.64, "r²SCAN-D4": 9.63, "B2GP-PLYP-D3(BJ)": 9.68, "CCSD(T)": 9.61}, "agreement": "They agree on its sign, and span 0.07 eV (1% of ωB97M-V's).", "of_which_eV": {"zero-point": -0.16, "spin–orbit": 0.01}}]}], "notes": ["In ωB97M-V the lowest dissociative ionisation here is e⁻ + Ta(NtBu)H3 → Ta(NtBu)H2⁺ + H + 2 e⁻, at 10.41 eV. It's the lowest in the other methods too.", "In ωB97M-V the lowest dissociative attachment here is e⁻ + Ta(NtBu)H3 → Ta(NtBu)H2⁻ + H, at 2.53 eV. It's the lowest in the other methods too."]}, "structures": [{"species": "Ta(NtBu)H3", "spin": "singlet", "in_ωB97X-D3(BJ)": {"parts": [{"part": "Ta", "count": 1, "Hirshfeld_charge_e": 0.63}, {"part": "NtBu", "count": 1, "distances_Å": {"Ta–N": 1.736}, "Hirshfeld_charge_e": -0.17}, {"part": "H", "count": 3, "distances_Å": {"Ta–H": 1.797}, "Hirshfeld_charge_e": -0.15}], "angles_degrees": {"H–Ta–H": [115], "H–Ta–N": [103]}, "zero_point_energy_eV": 3.998, "atoms_Å": "Ta 0.000 0.000 0.000; C 0.647 3.861 -0.488; C 0.769 2.990 0.770; C 2.212 3.002 1.293; C -0.200 3.476 1.856; N 0.420 1.631 0.421; H 1.325 3.495 -1.275; H 0.906 4.907 -0.260; H -0.383 3.832 -0.876; H 2.303 2.357 2.181; H 2.902 2.629 0.521; H 2.514 4.024 1.570; H 0.035 4.512 2.148; H -1.237 3.444 1.487; H -0.129 2.836 2.748; H -1.689 0.153 -0.596; H 0.179 -0.883 1.555; H 1.212 -0.424 -1.257"}}, {"species": "Ta(NtBu)H3⁺", "spin": "doublet", "⟨S²⟩_in_ωB97M-V": 0.75, "starts_relaxed": {"by the learned potential": 24, "by DFT": 3}, "in_ωB97X-D3(BJ)": {"parts": [{"part": "Ta", "count": 1, "Hirshfeld_charge_e": 0.92, "Hirshfeld_spin": 0.97}, {"part": "NtBu", "count": 1, "distances_Å": {"Ta–N": 1.866}, "Hirshfeld_charge_e": 0.09, "Hirshfeld_spin": 0.02}, {"part": "H", "count": 2, "distances_Å": {"Ta–H": 1.749}, "Hirshfeld_charge_e": -0.09, "Hirshfeld_spin": 0.0}, {"part": "H", "count": 1, "distances_Å": {"Ta–H": 2.508}, "Hirshfeld_charge_e": 0.17, "Hirshfeld_spin": 0.0}], "angles_degrees": {"H–Ta–H": [113, 114], "H–Ta–N": [21, 103, 104]}, "zero_point_energy_eV": 4.114, "atoms_Å": "Ta 0.000 0.000 0.000; C 1.667 3.274 -1.694; C 1.797 2.473 -0.397; C 3.248 2.413 0.087; C 0.874 3.024 0.689; N 1.369 1.059 -0.698; H 2.305 2.856 -2.488; H 1.989 4.311 -1.518; H 0.625 3.290 -2.047; H 3.335 1.815 1.006; H 3.909 1.982 -0.682; H 3.606 3.431 0.302; H 1.169 4.055 0.932; H -0.174 3.055 0.351; H 0.949 2.436 1.619; H -1.448 0.927 -0.322; H 0.384 -0.083 1.705; H 1.963 0.641 -1.423"}}, {"species": "Ta(NtBu)H3⁻", "spin": "doublet", "⟨S²⟩_in_ωB97M-V": 0.75, "starts_relaxed": {"by the learned potential": 24, "by DFT": 3}, "in_ωB97X-D3(BJ)": {"parts": [{"part": "Ta", "count": 1, "Hirshfeld_charge_e": 0.19, "Hirshfeld_spin": 0.91}, {"part": "NtBu", "count": 1, "distances_Å": {"Ta–N": 1.795}, "Hirshfeld_charge_e": -0.49, "Hirshfeld_spin": 0.0}, {"part": "H", "count": 2, "distances_Å": {"Ta–H": 1.839}, "Hirshfeld_charge_e": -0.23, "Hirshfeld_spin": 0.04}, {"part": "H", "count": 1, "distances_Å": {"Ta–H": 1.891}, "Hirshfeld_charge_e": -0.24, "Hirshfeld_spin": 0.01}], "angles_degrees": {"H–Ta–H": [90, 117, 118], "H–Ta–N": [107, 108, 114]}, "zero_point_energy_eV": 3.857, "atoms_Å": "Ta 0.000 0.000 0.000; C 0.642 3.970 -0.417; C 0.748 3.027 0.796; C 2.166 3.122 1.391; C -0.280 3.451 1.862; N 0.489 1.683 0.384; H 1.369 3.670 -1.189; H 0.835 5.022 -0.136; H -0.366 3.898 -0.856; H 2.253 2.440 2.252; H 2.909 2.812 0.638; H 2.403 4.149 1.723; H -0.111 4.489 2.206; H -1.297 3.372 1.446; H -0.218 2.772 2.726; H -1.814 0.012 -0.303; H -0.264 -0.880 1.595; H 1.095 -0.843 -1.291"}}], "notes_on_the_results": {"doubts": ["ωB97M-V is 0.46 eV from CCSD(T) for e⁻ + Ta(NtBu)H3 → TaH3 + NtBu⁺ (rearranged) + 2 e⁻ (and over 0.35 eV for 1 more threshold), so the main value is unsure.", "The methods disagree on the spin of Ta(NtBu)H2⁻: the singlet is lower in B2GP-PLYP-D3(BJ), by up to 0.03 eV. The relaxed Ta(NtBu)H2⁻ is taken as the triplet in every method."]}, "run_times": ["ωB97X-D3(BJ) relaxations of a neutral species, with its vibrations, and its single points in four functionals and with spin–orbit coupling, and its ions at that structure, its Hartree–Fock orbitals and its dipole in small fields, in PySCF, 2 runs (17 to 18 atoms): 1,098 to 1,786 s each on 8 vCPUs (AMD EPYC).", "CCSD(T) in a quadruple-zeta basis, in PySCF, 12 runs (17 to 18 atoms): 634 to 6,869 s each on 16 vCPUs (AMD EPYC, Intel Xeon).", "search over the ions' shapes, conformers and spins, with the learned potential OrbMol-v2, 4 runs (4 to 18 atoms): 20 to 147 s each on 4 vCPUs (AMD EPYC, Intel Xeon).", "ωB97X-D3(BJ) relaxations of a cation, with its vibrations, and its single points in four functionals and with spin–orbit coupling, in PySCF, 2 runs (17 to 18 atoms): 720 to 1,091 s each on 8 vCPUs (AMD EPYC).", "ωB97X-D3(BJ) relaxations of an anion, with its vibrations, and its single points in four functionals and with spin–orbit coupling, in PySCF, 2 runs (17 to 18 atoms): 1,242 to 1,581 s each on 8 vCPUs (AMD EPYC).", "ωB97X-D3(BJ) relaxations of a neutral species, with its vibrations, and its single points in four functionals and with spin–orbit coupling, and its ions at that structure, its Hartree–Fock orbitals and its dipole in small fields, in PySCF, 3 runs (1 to 14 atoms): 6 to 732 s each on 4 vCPUs (AMD EPYC).", "CCSD(T) in a quadruple-zeta basis, in PySCF, 6 runs (1 to 4 atoms): 4 to 111 s each on 4 vCPUs (AMD EPYC).", "ωB97X-D3(BJ) relaxations of a cation, with its vibrations, and its single points in four functionals and with spin–orbit coupling, in PySCF, 3 runs (1 to 14 atoms): 4 to 588 s each on 4 vCPUs (AMD EPYC).", "ωB97X-D3(BJ) relaxations of an anion, with its vibrations, and its single points in four functionals and with spin–orbit coupling, in PySCF, 3 runs (1 to 14 atoms): 4 to 656 s each on 4 vCPUs (AMD EPYC).", "search over shapes, conformers and spins, with the learned potential OrbMol-v2 (14 atoms): 24 s on 4 vCPUs (AMD EPYC).", "CCSD(T) in a quadruple-zeta basis, in PySCF, 6 runs (14 atoms): 559 to 909 s each on 8 vCPUs (AMD EPYC, Intel Xeon)."]}